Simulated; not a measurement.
{"formula": "PbIBr", "space_group": "Pnma", "property": "point defect", "of": {"defect": "I vacancy"}, "method": {"name": "r²SCAN+rVV10 supercell at one k-point, searched from several starting structures in PBEsol, corrected for its size, and set against HSE06's band edges", "program": "VASP 6.6.1, with our DFT code for the band edges and the permittivity, and pydefect 0.10.1 for the correction", "known_error": "Seven anion vacancies' levels were 0.6 eV from measured ones on average; formation energies were 0.5 eV off for Schottky and Frenkel pairs, nearly all in halides, and a like calculation of neutral oxygen vacancies was 0.8 eV off."}, "notes": ["Charges from +1 to −1 were calculated, in a supercell of 48 atoms whose images lie 12.4 Å apart. There, at one mean-value k-point, away from Γ, VASP relaxed six defect structures with PBEsol, and then, with r²SCAN+rVV10, the best at each charge that the defect held. A relaxation stops, often at its first step in the second functional, once it is predicted to gain under 4 meV more in the first or 8 meV in the second, and that gain is counted. One that runs out of steps may have up to 50 meV left. The size correction (after Kumagai and Oba) uses a static permittivity of 22 to 60 by axis.", "The remaining notes are on the crystal's structure and ground state.", "Without spin–orbit coupling, the gap in r²SCAN+rVV10 of a halide of Tl or Pb is typically about 10% too narrow.", "With spin–orbit coupling a gap in r²SCAN+rVV10 is usually too narrow, so it needn't be nearer the real one than the gap without."], "caution": "Some of these results are doubtful; see the notes after them.", "structure": {"cell": {"a": 8.664, "b": 4.443, "c": 10.485}, "sites": [["Pb", "4c", 0.1639, 0.25, 0.1546], ["I", "4c", 0.0004, 0.25, 0.6708], ["Br", "4c", 0.3428, 0.25, 0.4464]], "relaxed_in": "r²SCAN+rVV10", "starting_structure": "a calculated one from the Materials Project"}, "values": {"host_band_gap_eV": 3.26, "stable_charges": [1, 0, -1], "further_charges_may_be_stable": true, "transition_levels": [{"charges": "+1/0", "above_valence_band_eV": 2.4, "below_conduction_band_eV": 0.86, "kind": "electron localised at the defect"}, {"charges": "0/-1", "above_valence_band_eV": 2.52, "below_conduction_band_eV": 0.74}], "formation_energy_with_fermi_level_at_valence_band_top_eV": {"+1": -1.17, "0": 1.23, "-1": 3.74}, "formation_energy_with_fermi_level_in_mid_gap_eV": 0.46, "growth_for_these_energies": {"favours_the_defect": "most", "chemical_potentials_from_elements_at_0_K_eV": {"I": -1.1}, "in_equilibrium_with": ["elemental Pb", "solid PbBr₂ from the Materials Project"]}, "opposite_growth": {"chemical_potentials_from_elements_at_0_K_eV": {"I": -1.06}, "in_equilibrium_with": ["I₂ gas at 1000 K and 1 bar"], "adds_to_formation_energy_eV": 0.04}, "unpaired_electrons": {"+1": 0, "0": 1, "-1": 0}, "capture_of_a_carrier": {"charge_before": 0, "captures": "hole", "zero_phonon_line_eV": 2.4, "relaxation_energy_eV": 1.12, "mean_phonon_energy_meV": 7, "huang_rhys_factor": 163.5, "classical_barrier_to_nonradiative_capture_eV": 0.36, "emission_peak_if_radiative_eV": 1.27, "emission_width_at_300_K_eV": 0.57}}, "ground_state": {"method": "r²SCAN+rVV10", "program": "our DFT code", "energy_above_hull_meV_per_atom": 0, "magnetic_order": "none"}, "notes_on_the_results": {"notes": ["Aligned by the mean electrostatic potential, HSE06's valence-band top lies 0.30 eV below r²SCAN+rVV10's, and its conduction-band bottom 0.11 eV above r²SCAN+rVV10's, whose gap is 2.84 eV with the supercell's settings. These values leave out spin–orbit coupling, which narrows the ground state's gap by 0.75 eV. Unless it is said below, a deep level stays put while those edges move, so its depth changes by that edge's shift.", "At the level (+1/0) the electron is localised on a single Pb (one with 3 Br and 2 I neighbours). Its energy is taken from the orbital that it fills, in the distorted cell with that orbital empty, since r²SCAN would spread it out, and moves with the conduction-band bottom from r²SCAN to HSE06.", "At a charge of +1, its 4 nearest Pb (at first 3.21 to 3.66 Å away) move by 0.1 to 0.3 Å outwards, and its 5 nearest Br (at first 3.79 to 3.91 Å away) move about 0.1 Å inwards. At a charge of −1, its 4 nearest Pb (at first 3.21 to 3.66 Å away) move by up to 0.1 Å outwards and 0.6 Å inwards, and its 5 nearest Br (at first 3.79 to 3.91 Å away) move about 0.1 Å inwards. At a charge of 0 the defect has the localised electron. 56% of its orbital is on one Pb, with 13% on another Pb nearby. The first Pb's 3 bonds to Br, of 2.88 to 3.17 Å, change by between −0.15 and +0.86 Å, and its 2 bonds to I, of 3.19 to 3.40 Å, lengthen by between 0.28 and 0.70 Å. The Pb moves 0.94 Å relative to those neighbours.", "At a charge of 0 the defect can capture a hole from the valence-band top, which frees 2.40 eV. The atoms then move, by 15.7 amu^½ Å in mass-weighted distance, and give 1.12 eV to phonons, so the emission peaks at 1.27 eV. Of that relaxation, 0.23 eV is the correction for the cell's size, mostly for the ions' polarisation beyond it. The motion and its forces are only those within the cell. By the forces that set off that motion, the phonons' mean energy is 7 meV, and so the Huang–Rhys factor is 163. That makes the band 0.21 eV wide at half its height in the cold, and 0.57 eV at 300 K. The two states' parabolas cross 0.36 eV up, which is the classical barrier to capture without light. Any error in HSE06's gap passes into these energies. Stiff modes rule the phonons' mean energy, so the Huang–Rhys factor is a lower bound. The hole is taken from its band's edge, though by this method it first traps itself in this crystal, by 0.27 eV, which would lower the zero-phonon line by as much. In our tests in GaN, this method's emission peaks were 0.15 to 0.9 eV too low.", "With the Fermi level at the conduction-band bottom, Br on I's site and a distant vacancy of Br together cost 1.3 eV less, so there this vacancy may turn into such a pair.", "Br₂ and I₂ are taken as no richer than at 1000 K and 1 bar, and all else is at 0 K. With the Fermi level less than 1.17 eV above the valence-band top its energy is below zero, so it would form until it had pushed the Fermi level back.", "The charge 0 is stable by only 0.06 eV, which is within this method's error, so it may not be stable at all. In such a compound of Pb, HSE06's gap may be too wide as well as too narrow, and the levels' depths err with it. The edges' error also passes into the formation energies of charged states, and of those with a shallow or localised carrier."]}, "run_times": {"this_property": ["Our DFT code, r²SCAN single point, 2 runs (12 atoms): 7 s (45 k-points) and 16 s (108 k-points) on 4 vCPUs (AMD EPYC).", "Our DFT code, r²SCAN single point with band energies, 3 runs (12 atoms): from 15 s (45 k-points, bands at 64 k-points) to 43 s (72 k-points, bands at 4 k-points) on 4 vCPUs, summing to 81 s.", "Our DFT code, r²SCAN single point with band energies (12 atoms, 45 k-points, bands at 27 k-points): 3 s on one H100 GPU.", "Our DFT code, HSE06 single point with band energies (12 atoms, 45 k-points, bands at 7 k-points): 3.0 min on 16 vCPUs (Intel Xeon).", "Our DFT code, r²SCAN DFPT Γ-point phonons, permittivity and Born charges with their ground state (12 atoms, 45 k-points, 84-point k-mesh for the density and further k-points of its own for the field's response): 6 s on one H100 GPU.", "Our DFT code, r²SCAN DFPT Γ-point phonons with their ground state (12 atoms, 96 k-points): 46 s on 16 vCPUs (AMD EPYC).", "pydefect, finite-size charge corrections, 10 runs: 2 to 4 s each on 4 vCPUs, summing to 29 s.", "Its runs, timed or not, include those on the perfect crystal, and any on an element, but not those behind its hull of competing phases."]}}